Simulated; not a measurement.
{"formula": "YCoRh", "space_group": "Imma", "property": "magnetic ground state among collinear orders", "method": {"name": "r²SCAN", "program": "dft", "known_error": "On metals of V to Ni other than oxides and halides in our tests, it told rightly whether a magnet has a net moment or is an antiferromagnet in 82 of 96, made strong magnets' net moments 14% too large on average, and gave moments to 13 of 22 that have no magnetic order. Its competing phases and elements may have used any of our builds. Put on one zero, their energies agreed within 0.13 meV per atom in nine of ten, but about one magnetic run in fifty ended in another state."}, "notes": ["The moments are spins alone, and a site's is that within a sphere whose radius is about 0.4 of its atom's shortest bond.", "Moments that are too large can reverse the polarisation's sign, as they do in iron.", "r²SCAN puts the magnetic metals Cr, Fe and Co too low in energy beside many of their compounds, so one that has been made can seem unstable, most of all where that element is among its competing phases.", "In our tests r²SCAN made most magnetic metals' net moments too large, a few by over half. A weak moment can be several times too large, and even a large one may not be real."], "caution": "Some of these results are doubtful; see the notes after them.", "values": {"magnetic_order": "ferromagnetic", "kind_of_order_is_decided_in_this_method": true, "net_moment_μB_per_formula_unit": 1.77, "magnetisation_T": 0.41, "site_moments_μB": {"Y": -0.15, "Co": 1.87, "Rh": 0.36}, "spin_polarisation_at_fermi_level_percent": -45, "list_of_orders": [{"order": "parallel spins", "energy_meV_per_magnetic_atom": 0}, {"order": "spins opposed in none of the Co–Co pairs at 2.48 Å, 1/4 at 4.59 Å and half at 5.61 Å", "energy_meV_per_magnetic_atom": 27}, {"order": "spins opposed in none of the Co–Co pairs at 2.48 Å, half at 4.59 Å and all at 5.61 Å", "energy_meV_per_magnetic_atom": 34}, {"order": "spins opposed in none of the Co–Co pairs at 2.48 Å, all at 4.59 Å and none at 5.61 Å", "energy_meV_per_magnetic_atom": 89}, {"order": "spins opposed in all of the Co–Co pairs at 2.48 Å, half at 4.59 Å and all at 5.61 Å", "energy_meV_per_magnetic_atom": 197}]}, "structure": {"cell": {"a": 4.948, "b": 5.613, "c": 7.259}, "sites": [["Y", "4e", 0, 0.25, 0.6168], ["Co", "4c", 0.25, 0.25, 0.25], ["Rh", "4a", 0, 0, 0]], "relaxed_in": "r²SCAN", "starting_structure": "a calculated one from the Alexandria database"}, "ground_state": {"method": "r²SCAN", "program": "dft", "energy_above_hull_meV_per_atom": 93}, "notes_on_the_results": {"notes": ["By their coarse meshes of k-points, the list's energies can be several meV off.", "The polarisation is averaged over about 0.1 eV, and is negative since it favours the minority spin.", "This is the lowest state found from 12 collinear starts. The list's distances and energies, per Co, are from rougher runs with fewer k-points, on the structure relaxed from parallel spins. With the two compared states relaxed and with the full k-points, the best other state (spins opposed in none of the pairs at 2.48 Å, half at 4.59 Å and all at 5.61 Å) lies 12.9 meV per Co higher. The list leaves out further states, from +116 up.", "The best other state, which lay at +34 meV per Co in the rougher runs, has relaxed into a structure that differs from the ground state's by a strain of up to 3.4% and shifts of up to 0.04 Å. A start with parallel spins that is relaxed from there reaches no clearly lower form."]}}